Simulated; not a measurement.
{"formula": "Rh", "space_group": "Fm-3m", "property": "relaxed structure and ground state", "method": {"name": "OFR2", "program": "VASP 6.6.1", "in_general": "The crystal is relaxed with density functional theory in VASP, a plane-wave PAW code, using OFR2, a meta-GGA functional that takes the density's Laplacian in place of the orbitals' kinetic energy, with spin. DFT starts from a learned potential's guess (PET-MAD or PET-OMat) where that lies near the starting structure, and from the starting structure too where the guess goes far. A few collinear magnetic orders are tried wherever a moment survives, and the relaxation keeps the starting symmetry unless such an order lowers it. All this is at 0 K, for perfectly ordered crystals, without zero-point energy, spin–orbit coupling, a Hubbard U or long-range dispersion forces. VASP gives the energies, forces and stresses, and our own optimiser moves the atoms and the cell, with the stress corrected for the finite cutoff. In our tests 14 of 17 magnets with up to four atoms gave a result, for 4 to 38 core-hours each, and most larger ones hadn't after three hours on 16 CPUs. Its stress missed its energy's slope by enough to move the volumes of elemental H, Mn and Fe by 4 to 5%, and its forces on Zr were noisy by up to 0.08 eV/Å. Two elements that it doesn't take here converged in it to energies that seem too low by over 0.1 eV per atom, and a compound could do the same."}, "structure": {"cell": {"a": 3.786}, "sites": [["Rh", "4a", 0, 0, 0]], "relaxed_in": "OFR2", "starting_structure": "a measured one from the Crystallography Open Database", "before_relaxation": {"space_group": "Fm-3m", "cell": {"a": 3.803}, "sites": [["Rh", "4a", 0, 0, 0]]}}, "values": {"volume_Å3_per_atom": 13.57, "density_g_per_cm3": 12.6, "formation_energy_eV_per_atom": 0.0, "band_gap_eV": 0.0, "magnetic_order": "none"}, "measured": ["Measured at an unlisted temperature: a = 3.803 Å (Wyckoff, Crystal Structures, volume 1, 1963; COD 9008482). The relaxed volume is 1.3% smaller."], "notes_on_the_results": {"notes": ["Relaxed Rh: space group Fm-3m, 1 atom in the primitive cell, 13.57 Å³ per atom, 12.60 g/cm³", "Neighbours: Rh has 12 Rh at 2.68 Å [cuboctahedron].", "Formation energy: 0.000 eV per atom, from fcc Rh (space group Fm-3m).", "Magnetism: no moments. No lower state came from starting with parallel or opposed spins.", "Band gap (OFR2): none, so it is a metal. The density of states at the Fermi level, averaged over about 0.1 eV, is 1.26 per eV per atom."]}, "run_times": {"this_calculation": ["VASP, OFR2 single point, 5 runs (light settings): from 18 s (1 atom, 14×14×14 k-mesh) to 71 s (2 atoms, 1,372 k-points, spin-polarised) on 4 vCPUs (AMD EPYC), summing to 3.4 min.", "The learned potential PET-OMat, finite-difference Hessian to precondition DFT's relaxation, 2 runs (1 atom): 7 to 9 s each on 4 vCPUs.", "VASP, OFR2 relaxation, 2 runs (1 atom, 3 steps): 55 s (15×15×15 k-mesh) and 86 s (20×20×20 k-mesh) on 4 vCPUs (AMD EPYC).", "VASP, OFR2 single point with band energies (1 atom, 15×15×15 k-mesh, bands at 256 k-points): 48 s on 4 vCPUs (AMD EPYC).", "Together these used 27 vCPU-minutes."]}}